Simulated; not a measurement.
{"material": "amorphous Si₃N₄", "defect": "interstitial Fe", "method": "These results are calculated by density functional theory, in the hybrid HSE06 unless a key names another functional. The film is modelled by 6 periodic cells, with no surface, which were chosen from 32 for a low energy, a wide gap and few dangling bonds. First learned NEP potentials quenched them from the melt at about 20 K/ps and a chosen density, with springs against gas molecules, and the learned PET-MAD-S 1.6 annealed those. r²SCAN then aged each by keeping whichever of over 100 local disturbances lowered it, and r²SCAN+rVV10 relaxed it to zero stress. Plain r²SCAN then relaxed its atoms once more. Each site is a random hollow of a cell. The film only relaxes about the defect, and isn't melted or annealed with it, so an impurity that was there during growth may be bonded otherwise. The search can move the defect by a bond or more, and to another place at each charge. Our plane-wave PAW DFT code relaxed each charge at fixed volume and spin, first in r²SCAN (500 eV) from distorted starts and from the neighbouring charges' structures, and then in HSE06 (450 eV) from the best of those, at Γ. Spin–orbit coupling and zero-point motion are left out. Charged cells have Kumagai and Oba's correction, and vertical levels that of Gake et al., both in our own code, with the film's dielectric constants from perturbation theory in r²SCAN, at Γ in one to three of its cells.", "known_error": "In our tests, mostly on vacancies, H and main-group guests in oxides and nitrides, a site's thermodynamic level in HSE06 moved by 0.05 eV in VASP at the same structures (root mean square), by 0.2 in a cell four times as large, and by 0.2 with 60% more starts, which moved a mean of six sites by 0.1. Most hardly moved, and a few by 1 eV or more. Those starts moved HSE06's vertical levels by 0.4 eV, and formation energies in both HSE06 and r²SCAN by 0.2, apart from two sites in Si₃N₄. Where we compared them, HSE06's gaps of such cells lay from about 1.5 eV under measured ones (SiO₂ and AlN) to about 1 over (Nb₂O₅), so whether a level near an edge is in a real film's gap isn't settled.", "check_against_measurements": "We found no measured level of an identified defect in an amorphous nitride. In HSE06, eleven vertical levels in amorphous oxides were 0.9 eV from measured absorption, photoemission and detrapping energies (root mean square), which misses our bar of 0.6, though an absorption also has the attraction that these leave out. The error in a change was 1.2 eV, against 2.1 for predicting none. HSE06's thermodynamic levels in two silicate glasses failed against redox potentials in melts: under 80% of pairs were in order, and changes were worse than predicting none. A melt compensates each charge and these cells don't, and the errors follow the defect's charge, by about 1 eV for each unit.", "definitions": "A level is the Fermi level at which two relaxed charges are equal in energy, whatever barrier lies between them. A vertical level keeps the atoms of its first charge, and has no attraction between electron and hole. Each method's edges are its own highest filled and lowest empty levels of the same cell with nothing added. They can be tail states, and they and the film's own traps can lie on the miscoordinated atoms that a fast quench leaves. U is the level at which a charge gains an electron less that at which it loses one. It is given only at sites where every carrier is on or beside the defect, and the spin on the Fe changes in both steps with no bond between anions made or broken, so its mean needn't be the difference of the mean levels. A carrier counts as spread if under about half of it lies in a sphere of 15 atoms' volume. So small a cell can't hold a shallow, hydrogen-like state. A state with no unpaired electron is spin-restricted. Each method has its own state of each charge, which is the lowest that it found, except that one with a spread carrier has to be 0.7 eV lower to count, and one with a carrier trapped elsewhere 0.5 eV. Charges that weren't tried can be lower, as the film itself can trap further carriers. A bond is any contact within 0.45 Å of the covalent radii's sum that no third atom bridges at over 80°. Formation energies have the Fermi level at the method's own valence edge, and exchange atoms with bcc Fe. They leave out what the glass itself gained, where undoing the defect shows a gain. If the Fe held all the change, its formal valence would be the charge. An atom's spin or share is that in its Voronoi cell.", "charges_tried": ["+3", "+2", "+1", "0"], "charges_left_out_as_too_large_for_the_cell": ["+4"], "site": "5 of 6", "place_angstrom": [5.26, 0.73, 9.63], "the_host_cells_atoms_by_number_of_bonds_in_r2scan": {"N": {"3": 62, "4": 2}, "Si": {"4": 46, "5": 2}}, "structure_before_relaxing_made_from_the_r2scan_host": {"lattice_angstrom": [[10.525, -0.231, 0.111], [-0.231, 10.888, -0.115], [0.111, -0.115, 10.634]], "positions_angstrom": {"N1": [6.14, 2.13, 5.63], "N2": [4.15, 8.65, 9.41], "N3": [0.0, 9.87, 6.11], "N4": [9.1, 1.1, 1.69], "N5": [2.66, 4.14, 2.03], "N6": [0.7, 3.73, 5.88], "N7": [0.6, 5.98, 2.21], "N8": [2.1, 9.37, 7.78], "N9": [10.3, 8.04, 4.06], "N10": [5.44, 8.87, 4.57], "N11": [0.12, 5.37, 7.87], "N12": [2.52, 6.54, 8.42], "N13": [10.25, 6.74, 10.46], "N14": [2.95, 8.1, 3.12], "N15": [2.86, 10.4, 5.28], "N16": [4.92, 2.4, 8.09], "N17": [0.61, 7.28, 6.35], "N18": [9.26, -0.08, 9.71], "N19": [9.66, 2.34, 9.97], "N20": [4.09, 3.38, 10.2], "N21": [3.01, 10.22, 1.38], "N22": [3.93, 6.18, 0.25], "N23": [1.98, 7.76, 0.43], "N24": [7.97, 9.68, 3.12], "N25": [8.22, 8.2, 5.68], "N26": [0.35, 0.19, 3.72], "N27": [6.12, 10.61, 1.55], "N28": [1.26, 1.12, 6.49], "N29": [5.15, 4.62, 6.05], "N30": [10.47, 2.83, 3.38], "N31": [7.03, 5.16, 3.85], "N32": [1.1, 1.26, 0.99], "N33": [8.49, 5.02, 9.68], "N34": [3.44, 2.35, 5.84], "N35": [2.41, 1.85, 3.49], "N36": [1.78, 5.57, 4.56], "N37": [8.13, 8.81, 0.47], "N38": [6.83, 9.54, 8.66], "N39": [6.42, 5.4, 0.99], "N40": [5.69, 7.95, 1.97], "N41": [5.95, 7.3, 7.39], "N42": [8.55, 3.98, 1.61], "N43": [3.24, 7.78, 5.89], "N44": [8.38, 3.35, 5.62], "N45": [6.32, 7.19, 10.03], "N46": [8.67, 6.76, 2.26], "N47": [4.72, 10.14, 7.23], "N48": [7.15, 2.58, 10.06], "N49": [4.84, 0.74, 3.73], "N50": [4.03, 1.66, 1.36], "N51": [7.44, 1.88, 3.26], "N52": [3.21, 0.65, 9.47], "N53": [7.64, 5.71, 6.67], "N54": [7.04, 10.66, 5.75], "N55": [5.97, 4.81, 8.76], "N56": [2.23, 3.36, 8.13], "N57": [9.67, 5.49, 4.77], "N58": [7.55, 1.21, 7.78], "N59": [4.93, 3.42, 3.47], "N60": [4.44, 6.27, 3.86], "N61": [1.66, 4.91, 10.36], "N62": [8.75, 7.65, 8.43], "N63": [0.15, 9.09, 1.59], "N64": [9.34, 1.27, 5.51], "Si65": [6.0, 5.54, 7.22], "Si66": [1.6, 10.38, 6.49], "Si67": [8.34, 9.19, 9.41], "Si68": [9.95, 9.41, 3.14], "Si69": [3.11, 4.68, 0.42], "Si70": [2.07, 8.8, 1.75], "Si71": [3.39, 1.04, 4.69], "Si72": [2.76, 0.76, 0.57], "Si73": [5.68, 3.25, 9.38], "Si74": [6.94, 5.61, 9.91], "Si75": [6.44, 10.62, 7.35], "Si76": [1.4, 4.75, 3.05], "Si77": [4.68, 0.23, 2.08], "Si78": [8.56, 3.54, 10.53], "Si79": [7.62, 5.35, 2.2], "Si80": [7.73, 0.42, 2.46], "Si81": [8.31, 1.43, 9.26], "Si82": [0.03, 0.45, 5.46], "Si83": [3.52, 10.02, 8.53], "Si84": [10.05, 1.04, 0.24], "Si85": [0.92, 6.4, 0.55], "Si86": [4.72, 7.88, 3.34], "Si87": [3.43, 2.38, 8.95], "Si88": [5.4, 6.75, 0.8], "Si89": [5.9, 2.08, 3.99], "Si90": [7.67, 7.37, 7.05], "Si91": [4.92, 2.91, 6.47], "Si92": [7.75, 1.63, 6.09], "Si93": [7.14, 9.31, 4.81], "Si94": [3.21, 7.25, 9.87], "Si95": [9.61, 6.15, 8.97], "Si96": [9.91, 2.84, 5.18], "Si97": [3.59, 2.8, 2.58], "Si98": [9.41, 7.81, 1.01], "Si99": [4.15, 9.3, 5.74], "Si100": [8.1, 4.95, 5.23], "Si101": [0.47, 5.53, 5.91], "Si102": [5.34, 4.91, 4.3], "Si103": [8.87, 2.61, 2.54], "Si104": [2.08, 7.7, 7.17], "Si105": [0.91, 1.52, 2.78], "Si106": [9.96, 6.51, 3.39], "Si107": [2.89, 6.87, 4.43], "Si108": [6.92, 9.07, 1.65], "Si109": [1.61, 4.97, 8.63], "Si110": [10.02, 8.13, 5.72], "Si111": [5.72, 8.21, 8.82], "Si112": [1.89, 2.71, 6.55], "Fe113": [5.26, 0.73, 9.63]}}, "gap_in_hse06_ev": 4.1, "gap_in_r2scan_ev": 3.12, "levels": [{"charges": "+3/+2", "above_valence_edge_in_hse06_ev": -0.56, "below_conduction_edge_in_hse06_ev": 4.66, "above_valence_edge_in_r2scan_ev": -0.77, "notes_on_hse06": ["Here it lies below the valence edge, so charge +3 is at best metastable."]}, {"charges": "+2/+1", "above_valence_edge_in_hse06_ev": 1.55, "below_conduction_edge_in_hse06_ev": 2.56, "above_valence_edge_in_r2scan_ev": 0.72}, {"charges": "+1/0", "above_valence_edge_in_hse06_ev": 2.74, "below_conduction_edge_in_hse06_ev": 1.37, "above_valence_edge_in_r2scan_ev": 2.11}], "vertical_levels": [{"from_charge": "+3", "to_charge": "+2", "above_valence_edge_in_hse06_ev": 0.1, "below_conduction_edge_in_hse06_ev": 4.0}, {"from_charge": "+2", "to_charge": "+1", "above_valence_edge_in_hse06_ev": 2.83, "below_conduction_edge_in_hse06_ev": 1.27}, {"from_charge": "+1", "to_charge": "+2", "above_valence_edge_in_hse06_ev": 0.77, "below_conduction_edge_in_hse06_ev": 3.33}, {"from_charge": "0", "to_charge": "+1", "above_valence_edge_in_hse06_ev": 1.71, "below_conduction_edge_in_hse06_ev": 2.4}], "u_by_charge_in_hse06_ev": {"+2": 2.1, "+1": 1.19}, "states_in_hse06": [{"charge": "+3", "unpaired_electrons": 5, "carriers": "on or beside the defect", "formation_energy_in_r2scan_ev": 0.84, "correction_included_in_hse06_ev": 2.62, "bonds_of_the_added_Fe": "N at 1.90, N at 2.08, N at 2.10, N at 2.21 Å", "atoms_with_most_spin": [{"atom": "Fe113", "spin": 4.1}, {"atom": "N20", "spin": 0.37, "from_the_added_atom_angstrom": 1.9, "bonds": "Si at 1.71, Si at 1.73, Fe at 1.90 Å"}, {"atom": "N50", "spin": 0.12, "from_the_added_atom_angstrom": 2.1, "bonds": "Si at 1.78, Si at 1.79, Si at 1.83, Fe at 2.10 Å"}], "other_minima": [{"uncorrected_energy_over_this_in_hse06_ev": 0.56, "unpaired_electrons": 3}], "unpaired_electrons_tried_in_either_method": [1, 3, 5], "starts": {"HSE06": 2, "r²SCAN": 25}, "largest_force_ev_per_angstrom": 0.012, "relaxed_positions_of_atoms_that_moved_over_0.15_angstrom": {"N20": [4.01, 3.39, 10.33], "N39": [6.34, 5.18, 0.94], "N45": [6.32, 7.01, 9.98], "N55": [6.2, 4.56, 8.55], "N58": [7.44, 1.5, 7.85], "Si69": [2.97, 4.71, 0.47], "Si73": [6.4, 2.84, 8.6], "Si74": [6.94, 5.44, 9.81], "Si78": [8.71, 3.52, 10.55], "Si81": [8.46, 1.33, 9.27], "Fe113": [5.59, 3.05, 11.35]}}, {"charge": "+2", "unpaired_electrons": 4, "carriers": "on or beside the defect", "lowest_of_the_charges_tried_at_fermi_levels": "below 1.55 eV", "formation_energy_in_r2scan_ev": 0.07, "correction_included_in_hse06_ev": 1.31, "bonds_of_the_added_Fe": "N at 2.02, N at 2.10, N at 2.12, N at 2.28 Å", "atoms_with_most_spin": [{"atom": "Fe113", "spin": 3.67}], "unpaired_electrons_tried_in_either_method": [0, 2, 4], "starts": {"HSE06": 2, "r²SCAN": 18}, "largest_force_ev_per_angstrom": 0.025, "relaxed_positions_of_atoms_that_moved_over_0.15_angstrom": {"N20": [3.91, 3.37, 10.31], "N39": [6.37, 5.2, 0.94], "N45": [6.32, 7.01, 9.98], "N48": [7.28, 2.47, 10.1], "N55": [6.21, 4.55, 8.57], "N58": [7.44, 1.47, 7.84], "Si73": [6.39, 2.83, 8.64], "Si74": [6.95, 5.44, 9.84], "Si78": [8.74, 3.51, 10.54], "Si81": [8.49, 1.34, 9.26], "Fe113": [5.62, 2.99, 11.32]}}, {"charge": "+1", "unpaired_electrons": 3, "carriers": "on or beside the defect", "lowest_of_the_charges_tried_at_fermi_levels": "above 1.55 eV and below 2.74 eV", "formation_energy_in_r2scan_ev": 0.79, "correction_included_in_hse06_ev": 0.44, "bonds_of_the_added_Fe": "N at 2.16, N at 2.19, N at 2.32, N at 2.32, N at 2.46 Å", "atoms_with_most_spin": [{"atom": "Fe113", "spin": 2.94}], "other_minima": [{"uncorrected_energy_over_this_in_hse06_ev": 0.12, "unpaired_electrons": 3}], "unpaired_electrons_tried_in_either_method": [1, 3, 5], "starts": {"HSE06": 2, "r²SCAN": 21}, "largest_force_ev_per_angstrom": 0.04, "relaxed_positions_of_atoms_that_moved_over_0.15_angstrom": {"Fe113": [5.79, 3.02, 11.69]}}, {"charge": "0", "unpaired_electrons": 4, "carriers": "on or beside the defect", "lowest_of_the_charges_tried_at_fermi_levels": "above 2.74 eV", "formation_energy_in_r2scan_ev": 2.9, "bonds_of_the_added_Fe": "N at 1.93, N at 2.15, Si at 2.39, N at 2.45 Å", "atoms_with_most_spin": [{"atom": "Fe113", "spin": 3.56}, {"atom": "N48", "spin": 0.12, "from_the_added_atom_angstrom": 1.9, "bonds": "Si at 1.67, Si at 1.71, Fe at 1.93 Å"}], "other_minima": [{"uncorrected_energy_over_this_in_hse06_ev": -0.06, "unpaired_electrons": 4, "carriers": "some trapped elsewhere in the film"}], "unpaired_electrons_tried_in_either_method": [0, 2, 4], "starts": {"HSE06": 2, "r²SCAN": 20}, "largest_force_ev_per_angstrom": 0.02, "relaxed_positions_of_atoms_that_moved_over_0.15_angstrom": {"N18": [9.54, -0.28, 9.67], "N19": [9.45, 2.19, 10.0], "N48": [6.81, 2.96, 10.29], "N55": [5.85, 4.95, 8.73], "Si73": [5.51, 3.44, 9.36], "Si81": [8.24, 1.01, 9.36], "Fe113": [6.38, 1.17, 10.85]}}]}